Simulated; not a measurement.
{"formula": "GdZrSb", "space_group": "I4/mmm", "property": "optical response and colour of a metal", "method": {"name": "r²SCAN+rVV10", "program": "dft", "known_error": "In our tests on 21 metals, its reflectance near 633 nm missed the measured one by 4 percentage points in the median, but by 19 to 28 in copper, TiN and AuAl₂, and in an earlier test by 38 in VN."}, "notes": ["The spectrum is that of independent particles, without local fields or spin–orbit coupling. The free electrons' damping isn't calculated, but taken as 0.1 eV. The transitions between bands are smeared by 0.1 eV, and their lifetimes, which would smooth peaks and dips, are left out.", "A reflectance is a flat surface's at normal incidence, and the colour is that of its mirror reflection in daylight. They and ε are means over polarisations. The film is free-standing and has that mean ε, and the sunlight is AM1.5G. The sphere is far smaller than the wavelength, and a value for a range is a mean over photon energy.", "These are the figures of the magnetic order that is given, and can change much with that order. The plasma energy and colour can be far off if the moments are false. r²SCAN+rVV10 misplaces the f levels of Gd, so the transitions from or to them are unreliable.", "The lowest plasmon is taken as the first energy at which ε₁ rises through zero with an ε₂ under 2, or under 5 if that zero is sharp. The strongest peak of energy loss can lie far higher. Over 8 eV ε₁ often grazes zero, so the plasmon can be many eV wide, and another zero could have counted. Its energy hasn't been tested against measurement."], "caution": "The crystal's structure or ground state is in some doubt; see the notes after the results.", "structure": {"cell": {"a": 4.267, "c": 16.85}, "sites": [["Gd", "4e", 0, 0, 0.1787], ["Zr", "4c", 0, 0.5, 0], ["Sb", "4e", 0, 0, 0.3709]], "relaxed_in": "r²SCAN+rVV10", "starting_structure": "a calculated one from the Materials Project"}, "values": {"unscreened_plasma_energy_of_free_electrons_eV": 3.44, "least_unscreened_plasma_energy_over_polarisations_eV": 2.17, "polarisation_of_plasmon_and_onset": "across c", "lowest_plasmon_eV": 15.98, "interband_onset_eV": null, "reflectance_percent": {"450 nm": 41, "550 nm": 41, "633 nm": 44, "650 nm": 44}, "permittivity_at_633_nm": {"ε1": 2.4, "ε2": 13}, "interband_ε2": {"0.5 eV": 35, "0.75 eV": 32, "1 eV": 23, "1.25 eV": 21, "1.5 eV": 17, "2 eV": 13, "3 eV": 11, "5 eV": 8.8}, "colour_CIELAB": {"L*": 71, "a*": 1, "b*": 1, "C*": 2}, "sunlight_absorbed_by_an_opaque_piece_percent": 50, "daylight_through_a_10_nm_film_percent": 35, "width_of_hyperbolic_range_eV": 0.0, "absorption_of_a_small_sphere_in_water_um2_per_um3": {"400 to 700 nm": 17, "700 to 1350 nm": 7.4}, "mean_interband_ε2_from_800_to_2500_nm": 25}, "ground_state": {"method": "r²SCAN+rVV10", "program": "dft", "energy_above_hull_meV_per_atom": 0, "magnetic_order": "ferromagnetic", "kind_of_order_is_decided_in_this_method": false}, "notes_on_the_results": {"notes": ["The free electrons' plasma energy is 3.44 eV (3.9 across c and 2.2 along c). The plasmon is given for light polarised across c, where the crystal conducts best. That polarisation's ε₁ first rises through zero at 1.76 eV, but with an ε₂ of 13 that is too damped to count as a plasmon. The lowest zero that is sharp, or has little loss, is the plasmon at 15.98 eV.", "For light polarised across c, the ε₂ of the transitions between bands is already over 1 at 0.3 eV, the lowest energy that is looked at, so no onset is given. A clear window, in which it stays under 1 just above the plasmon, is looked for only where the plasmon lies under 5 eV.", "The absorption of a small sphere of it in water has no strong, clear peak between 0.5 and 5 eV, but rises to 47 μm² per μm³ by 5 eV. The sphere's plasmon needs ε₁ near −3.5 and a small ε₂.", "From 0.34 eV to 1.75 eV, ε₁ is negative for one polarisation and positive for another, and that is the widest of several such stretches. But to count as hyperbolic it has to be larger in size than ε₂ in both, and no such range is 0.05 eV wide. Within that stretch it comes nearest at 0.59 eV, where ε is −25 + 46i across c and 15 + 29i along c.", "The remaining notes are on the crystal's structure and ground state.", "The magnetic order is undecided, since the lowest states are too close to rank with confidence.", "r²SCAN+rVV10 can choose the wrong magnetic order in a metal."]}, "run_times": {"this_property": ["r²SCAN+rVV10 single point with independent-particle optics (6 atoms, 576 k-points, 77 empty bands, spin-polarised): 18 min on 4 vCPUs (AMD EPYC)."]}}